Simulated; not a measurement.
{"formula": "K10Se4S", "space_group": "I4/m", "property": "electric field gradients and quadrupole couplings", "method": {"name": "r²SCAN+rVV10", "program": "dft", "known_error": "In our tests on 74 crystals, 83 quadrupole couplings of various elements lay typically 10% from the measured ones, and within 25% four times in five, though small ones can be far off."}, "notes": ["The gradients are for atoms at rest. Vzz is the tensor's principal value of largest size. A coupling is the size of eQVzz/h, for the isotope's tabulated quadrupole moment Q (Stone, IAEA, INDC(NDS)-0833, 2021). A site's number counts its element's sites in the structure's order.", "The remaining notes are on the crystal's structure and ground state.", "The gap in r²SCAN+rVV10 is typically 20 to 30% too narrow, by our tests."], "caution": "Some of these results are doubtful; see the notes after them.", "structure": {"cell": {"a": 11.974, "c": 7.575}, "sites": [["K", "4d", 0, 0.5, 0.25], ["K", "16i", 0.0985, 0.1965, 0.2453], ["Se", "8h", 0.2012, 0.3997, 0], ["S", "2a", 0, 0, 0]], "relaxed_in": "r²SCAN+rVV10", "starting_structure": "a calculated one from the Alexandria database"}, "values": {"sites": {"K1": {"Vzz_1e21_V_per_m2": 0.085, "asymmetry": 0.0, "Vzz_axis": "along c", "isotope": "39K", "quadrupole_coupling_size_MHz": 0.123, "highest_NQR_line_MHz": 0.062}, "K2": {"Vzz_1e21_V_per_m2": -0.25, "asymmetry": 0.1, "Vzz_axis": "towards a neighbouring S", "isotope": "39K", "quadrupole_coupling_size_MHz": 0.37, "highest_NQR_line_MHz": 0.185}, "Se": {"Vzz_1e21_V_per_m2": 0.28, "asymmetry": 0.96}, "S": {"Vzz_1e21_V_per_m2": 0.009, "asymmetry": 0.0, "isotope": "33S", "quadrupole_coupling_size_MHz": 0.015, "highest_NQR_line_MHz": 0.008}}}, "ground_state": {"method": "r²SCAN+rVV10", "program": "dft", "energy_above_hull_meV_per_atom": 1, "magnetic_order": "none"}, "notes_on_the_results": {"notes": ["Where the asymmetry is near 1, Vzz's sign and axis say little."]}, "run_times": {"this_property": ["r²SCAN+rVV10 single point with electric field gradients (15 atoms, 96 k-points): 19 s on 16 vCPUs (Intel Xeon)."]}}